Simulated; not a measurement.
{"formula": "CePt2", "space_group": "Fd-3m", "property": "formation and cohesive energy", "units": {"formation energy": "eV per atom", "cohesive energy": "eV per atom"}, "notes": ["These energies are for 0 K, without zero-point motion, and without spin–orbit coupling unless their method names it.", "The starting structure is a calculated one from the Materials Project, with 6 atoms in the primitive cell.", "Each ground state has the lowest of a few collinear magnetic orders, which needn't be the real crystal's.", "A method without structure_from relaxed the crystal itself. Its time sums all of its runs on this crystal, with any search of magnetic orders. A method with structure_from starts from that ground state, whose runs its time leaves out, and so does one with relaxed_again_from, which then relaxes the crystal by its own method. Runs on elements and free atoms, which many crystals share, are mostly left out too. Machines differ, so like runs' times can differ severalfold. K-points are counted before symmetry."], "calculated": {"learned potentials": [{"method": "MACE-MPA-0 (a learned potential that was trained on PBE), at its own relaxed structure and not DFT's", "program": "UPET 0.3.1; MACE 0.3.16; ASE 3.30", "values": {"formation energy": -1.014}, "vCPU_hours": 0.25, "longest_run": "The learned potentials MACE-MPA-0, PET-MAD, PET-OMat and PET-OMATPES, relaxation in each (1 atom): 28 s on 4 vCPUs (AMD EPYC)", "time_is_shared_with": ["PET-OMATPES", "PET-OMat"]}, {"method": "PET-OMat (a learned potential that was trained on PBE), at its own relaxed structure and not DFT's", "program": "UPET 0.3.1; MACE 0.3.16; ASE 3.30", "values": {"formation energy": -1.013}, "vCPU_hours": 0.25, "longest_run": "The learned potentials MACE-MPA-0, PET-MAD, PET-OMat and PET-OMATPES, relaxation in each (1 atom): 28 s on 4 vCPUs (AMD EPYC)", "time_is_shared_with": ["PET-OMATPES", "MACE-MPA-0"]}, {"method": "PET-OMATPES (a learned potential that was trained on r²SCAN), at its own relaxed structure and not DFT's", "program": "UPET 0.3.1; MACE 0.3.16; ASE 3.30", "values": {"formation energy": -1.108}, "vCPU_hours": 0.25, "longest_run": "The learned potentials MACE-MPA-0, PET-MAD, PET-OMat and PET-OMATPES, relaxation in each (1 atom): 28 s on 4 vCPUs (AMD EPYC)", "time_is_shared_with": ["PET-OMat", "MACE-MPA-0"]}], "the local density approximation": [{"method": "LDA", "program": "our DFT code", "notes": ["Its PAW files were made for PBE, and in tests two programs' LDA formation energies typically differed by 0.01 eV per atom, and by 0.02 in oxides."], "values": {"formation energy": -0.965}, "magnetic_order": "ferromagnetic, undecided", "vCPU_hours": 3.4, "longest_run": "Our DFT code, LDA single point (12 atoms, 512 k-points, spin-polarised): 1.7 min on 16 vCPUs (AMD EPYC)"}], "GGAs": [{"method": "BLYP", "program": "our DFT code", "values": {"formation energy": -1.086}, "magnetic_order": "ferromagnetic", "vCPU_hours": 17, "longest_run": "Our DFT code, BLYP relaxation (12 atoms, 512 k-points, spin-polarised, 4 steps): 12 min on 16 vCPUs (Intel Xeon)"}, {"method": "PBE", "program": "VASP 6.6.1", "values": {"formation energy": -1.0}, "magnetic_order": "antiferromagnetic"}, {"method": "PBE", "program": "our DFT code", "values": {"formation energy": -1.004}, "magnetic_order": "ferromagnetic", "vCPU_hours": 48, "longest_run": "Our DFT code, PBE relaxation (24 atoms, 256 k-points, spin-polarised, 4 steps): 26 min on 16 vCPUs (Intel Xeon)"}, {"method": "PBEsol", "program": "our DFT code", "values": {"formation energy": -0.969}, "magnetic_order": "ferromagnetic, undecided", "vCPU_hours": 4.0, "longest_run": "Our DFT code, PBEsol single point (12 atoms, 256 k-points, spin-polarised, light settings): 2.9 min on 4 vCPUs (Intel Xeon)"}, {"method": "revPBE", "program": "our DFT code", "values": {"formation energy": -1.013}, "magnetic_order": "ferromagnetic", "vCPU_hours": 44, "longest_run": "Our DFT code, revPBE relaxation (24 atoms, 256 k-points, spin-polarised, 4 steps): 29 min on 32 vCPUs (AMD EPYC)"}, {"method": "RPBE", "program": "our DFT code", "values": {"formation energy": -1.017}, "magnetic_order": "ferromagnetic", "vCPU_hours": 16, "longest_run": "Our DFT code, RPBE single point (24 atoms, 256 k-points, spin-polarised): 18 min on 32 vCPUs (AMD EPYC)"}], "GGAs with dispersion forces": [{"method": "BEEF-vdW", "program": "VASP 6.6.1", "values": {"formation energy": -1.034}, "magnetic_order": "ferromagnetic", "notes_on_the_results": {"notes": ["Its formation energy is from fcc Ce (space group Fm-3m) and fcc Pt (space group Fm-3m, ferromagnetic in BEEF-vdW, unlike the real metal)."]}}, {"method": "optB88-vdW", "program": "VASP 6.6.1", "values": {"formation energy": -1.027}, "magnetic_order": "antiferromagnetic"}, {"method": "PBE+D3", "program": "our DFT code", "values": {"formation energy": -0.96}, "magnetic_order": "ferromagnetic", "vCPU_hours": 18, "longest_run": "Our DFT code, PBE+D3 single point (24 atoms, 108 k-points, spin-polarised, light settings): 12 min on 16 vCPUs (AMD EPYC)"}, {"method": "rev-vdW-DF2", "program": "VASP 6.6.1", "values": {"formation energy": -1.001}, "magnetic_order": "antiferromagnetic"}, {"method": "revPBE+D3", "program": "our DFT code", "values": {"formation energy": -0.914}, "magnetic_order": "ferromagnetic", "vCPU_hours": 15, "longest_run": "Our DFT code, revPBE+D3 single point (24 atoms, 108 k-points, spin-polarised, light settings): 8.4 min on 16 vCPUs (AMD EPYC)"}, {"method": "rVV10", "program": "VASP 6.6.1", "values": {"formation energy": -0.99}, "magnetic_order": "none, undecided"}], "meta-GGAs": [{"method": "LAK", "program": "VASP 6.6.1", "values": {"formation energy": -1.135}, "magnetic_order": "ferromagnetic, undecided", "notes_on_the_results": {"notes": ["Its formation energy is from fcc Ce (space group Fm-3m, antiferromagnetic in LAK) and fcc Pt (space group Fm-3m, ferromagnetic in LAK, unlike the real metal)."]}}, {"method": "MS2", "program": "VASP 6.6.1", "notes": ["In our tests on magnetic metals, MS2's runs in VASP on one structure settled in states up to 0.17 eV per atom apart."], "values": {"formation energy": -1.051}, "magnetic_order": "ferromagnetic"}, {"method": "revTPSS", "program": "VASP 6.6.1", "notes": ["In our tests this functional took one or more elements, which it isn't run on, to energies that seem too low by over 0.1 eV per atom. A compound could do the same."], "values": {"formation energy": -0.951}, "magnetic_order": "ferromagnetic"}, {"method": "r²SCAN", "program": "our DFT code", "values": {"formation energy": -1.132, "cohesive energy": 6.24}, "magnetic_order": "ferromagnetic", "vCPU_hours": 6.3, "longest_run": "Our DFT code, r²SCAN single point (24 atoms, 108 k-points, spin-polarised, light settings): 7.2 min on 16 vCPUs (AMD EPYC)"}, {"method": "r²SCAN+D3", "program": "our DFT code", "values": {"formation energy": -1.107}, "magnetic_order": "ferromagnetic", "vCPU_hours": 2.1, "longest_run": "Our DFT code, r²SCAN+D3 single point (24 atoms, 108 k-points, spin-polarised, light settings): 3.9 min on 16 vCPUs (AMD EPYC)"}, {"method": "r²SCAN+D4", "program": "our DFT code", "values": {"formation energy": -1.119}, "magnetic_order": "ferromagnetic", "vCPU_hours": 2.4, "longest_run": "Our DFT code, r²SCAN+D4 single point (24 atoms, 108 k-points, spin-polarised, light settings): 2.8 min on 16 vCPUs (Intel Xeon)"}, {"method": "r²SCAN+rVV10", "program": "our DFT code", "values": {"formation energy": -1.104, "cohesive energy": 6.63}, "magnetic_order": "ferromagnetic", "vCPU_hours": 7.5, "longest_run": "Our DFT code, r²SCAN+rVV10 single point (24 atoms, 256 k-points, spin-polarised): 6.4 min on 16 vCPUs (Intel Xeon)"}, {"method": "SCAN", "program": "VASP 6.6.1", "values": {"formation energy": -1.235}, "magnetic_order": "antiferromagnetic, undecided", "notes_on_the_results": {"notes": ["Its formation energy is from fcc Ce (space group Fm-3m) and fcc Pt (space group Fm-3m, ferromagnetic in SCAN, unlike the real metal)."]}}, {"method": "r²SCAN+rVV10, corrected for spin–orbit coupling", "program": "our DFT code", "structure_from": "r²SCAN+rVV10", "spin_orbit_shift_from": {"formation energy": "r²SCAN+rVV10+SOC in our DFT code"}, "values": {"formation energy": -1.084}, "vCPU_hours": 1.1, "longest_run": "Our DFT code, r²SCAN+rVV10+SOC single point with density of states (6 atoms, 6×6×6 k-mesh, 12×12×12 k-mesh for the density of states): 4.3 min on 16 vCPUs (Intel Xeon)"}, {"method": "r²SCAN, corrected for spin–orbit coupling", "program": "our DFT code", "structure_from": "r²SCAN", "spin_orbit_shift_from": {"formation energy": "r²SCAN+SOC in our DFT code"}, "values": {"formation energy": -1.11}, "vCPU_hours": 0.66, "longest_run": "Our DFT code, r²SCAN+SOC single point with density of states (6 atoms, 6×6×6 k-mesh, 12×12×12 k-mesh for the density of states): 2.5 min on 16 vCPUs (AMD EPYC)"}], "hybrid functionals": [{"method": "B3LYP", "program": "our DFT code", "notes": ["Elemental Ce has several states of the f electrons in B3LYP, and we haven't checked that the lowest is found. So a formation energy is less sure than usual."], "values": {"formation energy": -1.273}, "magnetic_order": "ferromagnetic", "vCPU_hours": 17, "longest_run": "Our DFT code, B3LYP relaxation (12 atoms, 64 k-points, spin-polarised, 6 steps): 14 min on 16 vCPUs (AMD EPYC)", "notes_on_the_results": {"notes": ["Its formation energy is from double hcp Ce (space group P6_3/mmc, ferromagnetic in the lowest state that our search found in B3LYP; B3LYP puts this form 18 meV per atom lower than fcc Ce) and fcc Pt (space group Fm-3m, ferromagnetic in the lowest state that our search found in B3LYP, unlike the real metal)."]}}, {"method": "HSE06", "program": "our DFT code", "notes": ["Elemental Ce has several states of the f electrons in HSE06, and we haven't checked that the lowest is found. So a formation energy is less sure than usual."], "values": {"formation energy": -1.225}, "magnetic_order": "antiferromagnetic", "vCPU_hours": 19, "longest_run": "Our DFT code, HSE06 single point (12 atoms, 64 k-points, spin-polarised): 26 min on 16 vCPUs (Intel Xeon)", "notes_on_the_results": {"notes": ["Its formation energy is from distorted fcc Ce (space group I4/mmm, ferromagnetic in the lowest state that our search found in HSE06) and fcc Pt (space group Fm-3m, ferromagnetic in the lowest state that our search found in HSE06, unlike the real metal; the moments lower it by about 40 meV per atom)."]}}, {"method": "HSE06+D3", "program": "our DFT code", "notes": ["Elemental Ce has several states of the f electrons in HSE06+D3, and we haven't checked that the lowest is found. So a formation energy is less sure than usual."], "values": {"formation energy": -1.257}, "magnetic_order": "antiferromagnetic, undecided", "vCPU_hours": 16, "longest_run": "Our DFT code, HSE06+D3 single point (12 atoms, 64 k-points, spin-polarised): 13 min on 16 vCPUs (Intel Xeon)", "notes_on_the_results": {"notes": ["Its formation energy is from distorted fcc Ce (space group I4/mmm, ferromagnetic in the lowest state that our search found in HSE06+D3) and fcc Pt (space group Fm-3m, ferromagnetic in the lowest state that our search found in HSE06+D3, unlike the real metal; the moments lower it by about 40 meV per atom)."]}}, {"method": "HSEsol", "program": "our DFT code", "notes": ["Elemental Ce has several states of the f electrons in HSEsol, and we haven't checked that the lowest is found. So a formation energy is less sure than usual."], "values": {"formation energy": -1.236}, "magnetic_order": "antiferromagnetic, undecided", "vCPU_hours": 14, "longest_run": "Our DFT code, HSEsol single point (12 atoms, 64 k-points, spin-polarised): 11 min on 16 vCPUs (Intel Xeon)", "notes_on_the_results": {"notes": ["Its formation energy is from fcc Ce (space group Fm-3m, ferromagnetic in the lowest state that our search found in HSEsol) and fcc Pt (space group Fm-3m, ferromagnetic in the lowest state that our search found in HSEsol, unlike the real metal)."]}}, {"method": "PBE0", "program": "our DFT code", "notes": ["Elemental Ce has several states of the f electrons in PBE0, and we haven't checked that the lowest is found. So a formation energy is less sure than usual."], "values": {"formation energy": -1.247}, "magnetic_order": "antiferromagnetic, undecided", "vCPU_hours": 20, "longest_run": "Our DFT code, PBE0 single point (12 atoms, 64 k-points, spin-polarised): 23 min on 16 vCPUs (Intel Xeon)", "notes_on_the_results": {"notes": ["Its formation energy is from double hcp Ce (space group P6_3/mmc, ferromagnetic in the lowest state that our search found in PBE0; PBE0 puts this form 16 meV per atom lower than fcc Ce) and fcc Pt (space group Fm-3m, ferromagnetic in the lowest state that our search found in PBE0, unlike the real metal)."]}}]}, "without_a_value": [{"methods": ["BEEF-vdW's ensemble (compare: elements), on r²SCAN in our DFT code"], "why": "It ran, and gave no value of this that we count."}, {"methods": ["AM05 in VASP", "vdW-DF2 in VASP", "optB86b-vdW in VASP", "vdW-DF-cx in VASP", "PBEsol in VASP", "r²SCAN in VASP", "OFR2 in VASP"], "why": "It gave no result. The electrons settled in another state when the bands were calculated."}, {"methods": ["r²SCAN in ABINIT"], "why": "Our set-up doesn't run it."}, {"methods": ["r²SCAN-L in VASP"], "why": "It gave no result. The electrons did not reach self-consistency."}, {"methods": ["AFQMC on cohesion, on r²SCAN in our DFT code"], "why": "Our set-up doesn't run it: This set-up of AFQMC has no energy for a free atom of Ce."}, {"methods": ["diffusion Monte Carlo on cohesion, on r²SCAN in our DFT code"], "why": "Our set-up doesn't run it: This tool has no energy for a free atom of Ce."}, {"methods": ["the RPA on formation and cohesion, on r²SCAN in our DFT code"], "why": "It gave no result. Started afresh, as the RPA's runs are, r²SCAN didn't reach the state that it was relaxed in. It changed one Ce atom's moment from 1.0 to −0.8 μB and the cell's net moment from 2.0 to −1.9 μB."}]}